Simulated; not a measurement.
{"material": "amorphous SiO₂/largely crystalline HfO₂ with an oxide layer of 75% Na and 25% Li", "family": "dipole layers between amorphous silica and largely crystalline hafnia", "design": {"dopant": "Li", "codopant": "Na", "share": 75}, "added_cations_1e14_per_cm2": {"Li": 1.81, "Na": 5.44}, "method": "Learned potentials made this structure. NEP89 quenched the two films, and PET-MAD relaxed them, and then, with every mass set to 25 u, melted the middle of the stack at 5000 K, held it at 3200 K for 4.5 ps, cooled it to 1400 K in 9 ps and then to 100 K, and relaxed it. r²SCAN at 500 eV (PAW, Γ point, dipole correction) then relaxed it for up to 12 steps, towards 0.12 eV/Å. Atoms tagged 0 stayed where the potentials put them, and those tagged 2 moved as one body. The undoped stacks' and crystalline oxides' values were calculated beforehand in the DFT code, with the same PAW files. A threshold shift is the vacuum step of a blank, which is the same stack with a layer of HfO₂, less this stack's.", "check_against_measurements": "This method missed its check: for six elements, differences between mean shifts were 0.32 V off, where 0.25 was allowed and predicting no change gives 0.44. That supports a large change's direction, and not its size. The other quantities are unchecked. No measured shift was compared for Li. No measured shift was compared for Na.", "limits": "There is no silicon channel, gate metal or fixed charge, and the layer was put at the interface by hand. The potentials have no explicit long-range electrostatics. PET-MAD's energies favour large dipoles more than r²SCAN's do, so it probably exaggerates differences between layers. The slab's free faces can set its gap. The melt's height is fixed by an assumed volume for each oxide, which the added thickness mostly repeats.", "note": "This is one small glass. Its step scatters from glass to glass by 0.6 to 1.2 V, depending on the layer, so only the mean of many is a prediction. A state's shares are as the DFT code divides it among the atoms, and another division would give other shares.", "zero_of_the_shifts": "The blank only adds HfO₂ to HfO₂, which should shift nothing, yet its vacuum step lies 0.26 ± 0.05 V from that of the stack with no layer, for an unknown cause. So the zero of these shifts is unsure by about that much, and those from the blank were mostly more negative than the measured ones.", "threshold_shift_of_all_cells_V": {"mean": -1.454, "standard_error": 0.088, "cells": 125, "mean_from_the_stack_with_no_layer": -1.189}, "r2SCAN": {"vacuum_step_hafnia_less_silica_eV": 1.115, "slab_gap_eV": 3.304, "highest_filled_state_shares": {"O": 0.95, "Si": 0.0, "Hf": 0.05, "Li": 0.0, "Na": 0.0}, "lowest_empty_state_shares": {"O": 0.68, "Si": 0.28, "Hf": 0.0, "Li": 0.02, "Na": 0.01}, "threshold_shift_V": -2.805, "largest_force_left_eV_per_angstrom": 0.104, "dopants": {"Li": {"effective_coordination_number": 2.76, "oxygen_bond_angstrom": 1.961, "share_of_its_oxygens_on_Si": 0.67, "share_of_its_oxygens_on_Hf": 0.5}, "Na": {"effective_coordination_number": 4.05, "oxygen_bond_angstrom": 2.383, "share_of_its_oxygens_on_Si": 0.33, "share_of_its_oxygens_on_Hf": 0.75}}, "Si_O_Si_bridges": 45, "oxygens_on_one_Si": 6, "O_O_bonds": 0}, "structure_from_the_learned_potentials": {"cell_angstrom": [10.5, 10.5, 28.0], "elements": "O O O O O O O O O Si O O Si Si O Si Si Si O O O O O O O Si O O O O O Si O O O O O O O O O O Si Si Si O Si O O O Si O O O Si Si O O Si Si Si O Si O Si Si O O Si O Si Si O Hf O O O O O O O Hf Hf O O O Hf Hf O Hf O O O Hf Hf O Hf O O O Hf O O O O O O Hf O O O O Hf O O Hf O Hf Hf O O O O Hf O Hf O O O O O Hf O Hf Hf O Hf Hf O Hf O Hf O O Li Na Na O Na Li Na O O Na Na O", "tags": "100100010010101110101101110110001101111000110010000000101110111110110000222121121221112121122211111112121211212221111122122112111222221221222122111111111111", "positions_angstrom": [[1.184, 2.514, 10.132], [7.977, 2.748, 6.934], [0.426, 9.484, 7.516], [2.943, 9.538, 12.506], [2.584, 2.646, 5.806], [4.185, 0.449, 6.267], [9.515, 9.741, 5.329], [1.533, 5.823, 9.871], [2.039, 4.202, 7.832], [7.746, 1.691, 8.129], [0.414, 9.828, 12.143], [6.371, 1.012, 7.672], [2.442, 1.599, 9.517], [0.568, 9.525, 5.89], [6.57, 3.59, 12.809], [5.472, 5.668, 9.622], [1.504, 5.798, 11.496], [9.56, 9.828, 8.304], [6.348, 9.773, 10.377], [1.297, 8.131, 5.392], [8.572, 6.097, 10.204], [3.849, 2.116, 9.871], [8.597, 4.931, 5.692], [8.969, 8.068, 11.988], [7.394, 1.77, 9.781], [1.269, 2.859, 11.716], [0.085, 3.268, 6.304], [5.301, 5.525, 14.003], [7.663, 5.917, 12.65], [8.351, 9.051, 7.548], [9.152, 0.88, 8.134], [5.559, 10.349, 6.925], [2.456, 3.216, 15.292], [10.453, 5.959, 12.05], [2.138, 6.81, 7.568], [2.03, 0.095, 10.209], [9.808, 9.276, 9.786], [6.191, 1.224, 12.146], [0.02, 3.141, 12.661], [9.245, 4.48, 8.276], [2.243, 1.184, 7.958], [7.773, 6.522, 7.643], [8.901, 6.46, 11.744], [3.612, 8.182, 11.821], [9.147, 3.828, 6.768], [1.614, 5.299, 5.509], [6.548, 2.117, 13.526], [8.038, 7.598, 5.307], [1.598, 0.23, 5.556], [6.657, 4.666, 8.903], [1.607, 3.85, 6.314], [4.051, 5.562, 8.826], [10.165, 6.702, 6.672], [6.602, 9.758, 5.786], [7.082, 0.603, 10.946], [1.216, 6.734, 6.233], [2.03, 1.533, 12.398], [4.981, 7.772, 12.406], [5.383, 8.713, 9.631], [2.69, 1.112, 6.389], [6.166, 5.168, 12.704], [2.359, 7.101, 11.929], [9.542, 9.452, 11.382], [3.835, 8.552, 10.193], [1.856, 0.022, 11.831], [8.066, 5.465, 8.824], [5.434, 5.21, 11.188], [8.494, 0.144, 11.571], [8.619, 6.443, 6.27], [5.19, 9.317, 8.157], [2.451, 5.576, 8.58], [8.099, 9.102, 5.936], [5.602, 3.979, 20.876], [4.132, 7.479, 22.263], [2.837, 2.232, 22.638], [4.141, 9.411, 18.134], [5.279, 9.229, 22.689], [6.993, 5.619, 19.024], [2.104, 5.627, 14.326], [8.132, 3.98, 20.686], [7.784, 3.42, 16.718], [6.719, 5.729, 21.167], [1.468, 2.232, 21.164], [2.157, 4.808, 17.216], [9.318, 6.136, 18.149], [10.315, 3.907, 17.958], [1.469, 9.231, 21.161], [0.368, 9.67, 17.262], [0.03, 2.229, 22.69], [3.011, 0.422, 18.579], [6.91, 7.534, 16.801], [2.838, 9.234, 22.636], [2.836, 5.735, 22.637], [4.132, 0.479, 22.266], [8.378, 4.099, 18.518], [4.37, 1.782, 17.817], [0.417, 5.903, 16.982], [7.962, 1.632, 14.076], [1.808, 2.183, 19.044], [5.122, 9.261, 15.173], [9.004, 1.438, 15.783], [2.882, 7.481, 20.679], [6.814, 9.239, 19.07], [5.277, 5.728, 22.689], [1.457, 9.541, 18.987], [8.087, 5.732, 22.643], [7.145, 2.287, 18.974], [5.919, 2.388, 16.783], [0.352, 3.982, 20.877], [9.73, 1.114, 17.771], [0.353, 7.481, 20.876], [0.031, 9.231, 22.689], [9.383, 7.48, 22.269], [2.081, 4.316, 11.916], [1.856, 0.654, 16.848], [5.04, 8.333, 16.808], [0.034, 2.659, 15.561], [0.823, 4.077, 14.31], [4.131, 3.978, 22.267], [8.132, 0.481, 20.684], [9.183, 9.081, 18.235], [8.089, 2.232, 22.644], [8.134, 7.48, 20.685], [1.333, 2.768, 17.2], [5.115, 4.21, 16.661], [6.72, 2.231, 21.169], [9.775, 10.167, 15.506], [7.229, 0.678, 16.741], [0.799, 7.815, 16.587], [2.882, 0.481, 20.68], [5.604, 0.481, 20.877], [9.385, 0.479, 22.267], [0.354, 0.481, 20.873], [1.468, 5.732, 21.163], [3.636, 5.012, 15.533], [5.279, 2.23, 22.693], [6.72, 9.23, 21.166], [8.035, 0.347, 18.584], [5.606, 7.48, 20.876], [9.382, 3.98, 22.27], [8.088, 9.233, 22.642], [7.877, 7.502, 18.536], [2.88, 3.981, 20.682], [0.03, 5.731, 22.691], [4.912, 7.546, 14.191], [4.119, 4.138, 18.807], [5.554, 2.965, 10.681], [5.493, 2.047, 14.752], [7.405, 9.44, 15.001], [2.288, 9.158, 8.957], [3.556, 0.744, 14.981], [10.125, 5.353, 15.292], [5.986, 7.206, 9.562], [7.039, 5.437, 15.756], [1.151, 7.712, 14.291], [3.947, 6.864, 16.128]]}, "structure_after_r2SCAN": {"cell_angstrom": [10.5, 10.5, 28.0], "elements": "O O O O O O O O O Si O O Si Si O Si Si Si O O O O O O O Si O O O O O Si O O O O O O O O O O Si Si Si O Si O O O Si O O O Si Si O O Si Si Si O Si O Si Si O O Si O Si Si O Hf O O O O O O O Hf Hf O O O Hf Hf O Hf O O O Hf Hf O Hf O O O Hf O O O O O O Hf O O O O Hf O O Hf O Hf Hf O O O O Hf O Hf O O O O O Hf O Hf Hf O Hf Hf O Hf O Hf O O Li Na Na O Na Li Na O O Na Na O", "tags": "100100010010101110101101110110001101111000110010000000101110111110110000222121121221112121122211111112121211212221111122122112111222221221222122111111111111", "positions_angstrom": [[1.135, 2.533, 10.082], [7.977, 2.748, 6.934], [0.426, 9.484, 7.516], [2.974, 9.609, 12.491], [2.584, 2.646, 5.806], [4.185, 0.449, 6.267], [9.515, 9.741, 5.329], [1.536, 5.835, 9.861], [2.039, 4.202, 7.832], [7.746, 1.691, 8.129], [0.438, 9.854, 12.124], [6.371, 1.012, 7.672], [2.42, 1.641, 9.508], [0.568, 9.525, 5.89], [6.624, 3.612, 12.702], [5.474, 5.68, 9.613], [1.556, 5.842, 11.494], [9.56, 9.828, 8.304], [6.4, 9.788, 10.348], [1.297, 8.131, 5.392], [8.609, 6.131, 10.171], [3.81, 2.217, 9.836], [8.597, 4.931, 5.692], [8.983, 8.1, 11.959], [7.391, 1.792, 9.767], [1.232, 2.911, 11.659], [0.085, 3.268, 6.304], [5.393, 5.574, 13.951], [7.721, 5.936, 12.605], [8.351, 9.051, 7.548], [9.152, 0.88, 8.134], [5.559, 10.349, 6.925], [2.53, 3.343, 15.186], [10.498, 6.014, 12.025], [2.138, 6.81, 7.568], [2.047, 0.141, 10.206], [9.824, 9.278, 9.777], [6.207, 1.233, 12.135], [-0.004, 3.244, 12.588], [9.245, 4.48, 8.276], [2.243, 1.184, 7.958], [7.773, 6.522, 7.643], [8.948, 6.493, 11.713], [3.632, 8.255, 11.802], [9.147, 3.828, 6.768], [1.614, 5.299, 5.509], [6.635, 2.168, 13.476], [8.038, 7.598, 5.307], [1.598, 0.23, 5.556], [6.657, 4.666, 8.903], [1.607, 3.85, 6.314], [4.051, 5.562, 8.826], [10.165, 6.702, 6.672], [6.602, 9.758, 5.786], [7.104, 0.627, 10.938], [1.216, 6.734, 6.233], [1.995, 1.598, 12.357], [5.005, 7.831, 12.362], [5.409, 8.731, 9.637], [2.69, 1.112, 6.389], [6.236, 5.19, 12.662], [2.373, 7.194, 11.832], [9.565, 9.481, 11.372], [3.859, 8.622, 10.177], [1.866, 0.075, 11.83], [8.066, 5.465, 8.824], [5.45, 5.246, 11.174], [8.531, 0.184, 11.532], [8.619, 6.443, 6.27], [5.19, 9.317, 8.157], [2.451, 5.576, 8.58], [8.099, 9.102, 5.936], [5.77, 4.222, 20.776], [4.3, 7.722, 22.164], [3.005, 2.476, 22.539], [4.238, 9.574, 18.027], [5.447, 9.472, 22.589], [7.119, 5.874, 18.918], [2.272, 5.718, 14.091], [8.3, 4.224, 20.586], [7.892, 3.694, 16.628], [6.887, 5.972, 21.067], [1.636, 2.475, 21.064], [2.264, 4.97, 17.076], [9.423, 6.361, 18.018], [10.436, 4.129, 17.873], [1.637, 9.474, 21.061], [0.56, 9.832, 17.178], [0.198, 2.472, 22.59], [3.172, 0.623, 18.501], [7.031, 7.772, 16.706], [3.006, 9.477, 22.536], [3.004, 5.978, 22.538], [4.3, 0.722, 22.166], [8.498, 4.357, 18.419], [4.587, 1.919, 17.782], [0.549, 6.074, 16.915], [8.081, 1.71, 13.942], [1.984, 2.414, 18.926], [5.217, 9.408, 15.093], [9.164, 1.523, 15.628], [3.05, 7.724, 20.579], [6.987, 9.499, 18.963], [5.445, 5.972, 22.589], [1.599, 9.762, 18.898], [8.254, 5.975, 22.543], [7.308, 2.507, 18.851], [6.107, 2.571, 16.748], [0.52, 4.225, 20.777], [9.941, 1.322, 17.614], [0.521, 7.724, 20.776], [0.198, 9.474, 22.589], [9.551, 7.724, 22.169], [2.106, 4.332, 11.852], [2.024, 0.833, 16.748], [5.123, 8.477, 16.719], [0.097, 2.851, 15.443], [0.922, 4.221, 14.201], [4.299, 4.221, 22.167], [8.3, 0.724, 20.584], [9.345, 9.298, 18.114], [8.256, 2.476, 22.544], [8.302, 7.723, 20.585], [1.388, 2.906, 17.106], [5.191, 4.34, 16.57], [6.888, 2.474, 21.069], [9.954, 10.278, 15.378], [7.432, 0.871, 16.642], [0.994, 7.978, 16.527], [3.05, 0.724, 20.58], [5.772, 0.724, 20.777], [9.553, 0.722, 22.168], [0.521, 0.724, 20.773], [1.635, 5.975, 21.063], [3.724, 5.117, 15.436], [5.447, 2.473, 22.594], [6.888, 9.473, 21.066], [8.243, 0.571, 18.499], [5.774, 7.723, 20.776], [9.55, 4.223, 22.17], [8.256, 9.476, 22.542], [8.01, 7.744, 18.449], [3.048, 4.224, 20.582], [0.197, 5.974, 22.591], [4.958, 7.649, 14.162], [4.186, 4.21, 18.696], [5.513, 2.975, 10.724], [5.624, 2.157, 14.725], [7.564, 9.48, 15.084], [2.348, 9.204, 8.996], [3.715, 0.875, 15.026], [10.336, 5.585, 15.178], [5.987, 7.219, 9.534], [7.015, 5.641, 15.78], [1.245, 7.757, 14.272], [4.073, 6.997, 15.971]]}, "run_times": ["melt and quench of 2 cells with the learned potential PET-MAD, 64 runs (156 atoms): 2,071 to 7,393 s each on 4 vCPUs (AMD EPYC, Intel Xeon).", "r²SCAN relaxation, 126 runs (156 atoms): 105 to 1,042 s each on 16 vCPUs (AMD EPYC, Intel Xeon).", "HSE06 single point, 4 runs (156 atoms): 309 to 415 s each on 16 vCPUs (AMD EPYC)."]}